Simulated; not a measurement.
{"material": "amorphous La₀.₆Si₀.₄O₁.₇ on GaN", "family": "amorphous insulators on GaN and silicon carbide", "design": {"channel": "GaN", "host": "La", "guest": "Si", "share": 0.4, "nitrogen": 0}, "what": "one periodic stack of amorphous La₀.₆Si₀.₄O₁.₇ and GaN(0001), with two interfaces", "formula": "Ga120La24H18N120O77Si16", "method": "Quenched from the melt with the learned potential PET-MAD, and partly relaxed in r²SCAN with the channel's inner planes held. The barriers use this stack's line-up, HSE06 edges for the channel, and dielectric-dependent PBE0 edges for the vibrating glass. The channel is two mirrored halves, whose backs are capped with hydrogen and face each other across a gap.", "check_against_measurements": {"summary": "Barriers for holes were compared with 18 photoemission values from three groups, mostly of simple oxides on GaN. A change of insulator within one group's values was 0.63 eV off, against 1.03 eV for predicting no change, but among the metal oxides alone it was hardly better than predicting no change. Barriers for electrons failed the same check (1.6 eV off, no better than no change), and oxynitrides, the interface's own dipole and the other properties are unchecked.", "properties": {"barrier for holes": {"bar": "missed, with an error in a change of 0.63 eV, where 0.5 was allowed and predicting no change gives 1.03", "least_change_taken_as_resolved": "0.65 eV"}}, "failed": {"barrier for electrons": "an error in a change of 1.63 eV, against a bar of 0.50 and 1.60 for predicting no change"}}, "known_limit": "Against 12 measured cases on GaN and SiC, ten of this method's conduction edges were within about 0.8 eV, as often high as low. MgO's was about 3 eV too low, and that of an oxide of Al and Ti 1.5 eV too high. So a change in the barrier for electrons between insulators was no better than predicting none.", "caveats": ["By our own rule, a cell is partly crystallised if its cations' strongest Bragg peak is over half a perfect crystal's. Glassy ones have 0.15 to 0.4 of it, and some lie between.", "The hybrid's gaps of these glasses can miss those of real films by about 2 eV either way. Silica's is 9.9 eV against a measured 8.9 (Afanas'ev and Stesmans, 2000), and MgO's barriers on GaN are 2.3 eV for holes and 0.1 for electrons, against a measured 1.2 and 2.8 (Supardan and colleagues, 2019)."], "against_photoemission": "This very pair wasn't compared. In the check's La₂O₃ on GaN, the barrier for holes is 0.97 eV below one group's measured value. This design may miss by another amount.", "quench_ps": 13.8, "partly_crystallised": false, "strongest_bragg_peak_of_the_cations": 0.206, "barriers_ev": {"electrons": 2.773, "holes": 0.583}, "r2scan_gap_at_one_k_point_ev": 1.953, "largest_force_left_ev_angstrom": 0.039, "structure_from_learned_potential": {"lattice_angstrom": [[9.567, 5.524, 0.0], [-9.567, 5.524, 0.0], [0.0, 0.0, 47.287]], "sites_fractional": [["Ga", 0.998, 0.4989, 0.5907], ["Ga", 0.1653, 0.8303, 0.5929], ["Ga", 0.9955, 0.9966, 0.5934], ["Ga", 0.1595, 0.3263, 0.5899], ["Ga", 0.3281, 0.6602, 0.5924], ["Ga", 0.3323, 0.1603, 0.5943], ["Ga", 0.4924, 0.4946, 0.5933], ["Ga", 0.6641, 0.8307, 0.5912], ["Ga", 0.498, 0.996, 0.5905], ["Ga", 0.6658, 0.3325, 0.594], ["Ga", 0.8288, 0.6637, 0.5942], ["Ga", 0.832, 0.1695, 0.5938], ["N", 0.1652, 0.6653, 0.5793], ["N", 0.3304, 0.9962, 0.5787], ["N", 0.165, 0.1595, 0.5804], ["N", 0.3285, 0.4952, 0.5782], ["N", 0.4958, 0.8267, 0.5794], ["N", 0.4975, 0.3292, 0.5811], ["N", 0.6611, 0.6607, 0.5799], ["N", 0.8312, 0.0022, 0.5797], ["N", 0.6645, 0.1653, 0.5798], ["N", 0.8297, 0.5004, 0.5794], ["N", 0.9976, 0.8301, 0.5806], ["N", 0.9956, 0.331, 0.5782], ["Ga", 0.1669, 0.6669, 0.538], ["Ga", 0.3326, 0.9998, 0.5379], ["Ga", 0.1668, 0.165, 0.5384], ["Ga", 0.3334, 0.4999, 0.5376], ["Ga", 0.4993, 0.832, 0.5379], ["Ga", 0.4998, 0.3326, 0.539], ["Ga", 0.666, 0.6653, 0.5384], ["Ga", 0.8336, 0.0012, 0.5383], ["Ga", 0.6672, 0.1672, 0.5383], ["Ga", 0.8323, 0.5004, 0.5383], ["Ga", 0.9996, 0.8326, 0.5388], ["Ga", 0.999, 0.3328, 0.5375], ["N", 0.0, 0.5, 0.5249], ["N", 0.1667, 0.8333, 0.5249], ["N", 0.0, 0.0, 0.5249], ["N", 0.1667, 0.3333, 0.5249], ["N", 0.3333, 0.6667, 0.5249], ["N", 0.3333, 0.1667, 0.5249], ["N", 0.5, 0.5, 0.5249], ["N", 0.6667, 0.8333, 0.5249], ["N", 0.5, 0.0, 0.5249], ["N", 0.6667, 0.3333, 0.5249], ["N", 0.8333, 0.6667, 0.5249], ["N", 0.8333, 0.1667, 0.5249], ["Ga", 0.0, 0.5, 0.4835], ["Ga", 0.1667, 0.8333, 0.4835], ["Ga", 0.0, 0.0, 0.4835], ["Ga", 0.1667, 0.3333, 0.4835], ["Ga", 0.3333, 0.6667, 0.4835], ["Ga", 0.3333, 0.1667, 0.4835], ["Ga", 0.5, 0.5, 0.4835], ["Ga", 0.6667, 0.8333, 0.4835], ["Ga", 0.5, 0.0, 0.4835], ["Ga", 0.6667, 0.3333, 0.4835], ["Ga", 0.8333, 0.6667, 0.4835], ["Ga", 0.8333, 0.1667, 0.4835], ["N", 0.1667, 0.6667, 0.47], ["N", 0.3333, 1.0, 0.47], ["N", 0.1667, 0.1667, 0.47], ["N", 0.3333, 0.5, 0.47], ["N", 0.5, 0.8333, 0.47], ["N", 0.5, 0.3333, 0.47], ["N", 0.6667, 0.6667, 0.47], ["N", 0.8333, 1.0, 0.47], ["N", 0.6667, 0.1667, 0.47], ["N", 0.8333, 0.5, 0.47], ["N", 0.0, 0.8333, 0.47], ["N", 1.0, 0.3333, 0.47], ["Ga", 0.1667, 0.6667, 0.4286], ["Ga", 0.3333, 1.0, 0.4286], ["Ga", 0.1667, 0.1667, 0.4286], ["Ga", 0.3333, 0.5, 0.4286], ["Ga", 0.5, 0.8333, 0.4286], ["Ga", 0.5, 0.3333, 0.4286], ["Ga", 0.6667, 0.6667, 0.4286], ["Ga", 0.8333, 1.0, 0.4286], ["Ga", 0.6667, 0.1667, 0.4286], ["Ga", 0.8333, 0.5, 0.4286], ["Ga", 0.0, 0.8333, 0.4286], ["Ga", 1.0, 0.3333, 0.4286], ["N", 0.0, 0.5, 0.415], ["N", 0.1667, 0.8333, 0.415], ["N", 0.0, 0.0, 0.415], ["N", 0.1667, 0.3333, 0.415], ["N", 0.3333, 0.6667, 0.415], ["N", 0.3333, 0.1667, 0.415], ["N", 0.5, 0.5, 0.415], ["N", 0.6667, 0.8333, 0.415], ["N", 0.5, 0.0, 0.415], ["N", 0.6667, 0.3333, 0.415], ["N", 0.8333, 0.6667, 0.415], ["N", 0.8333, 0.1667, 0.415], ["Ga", 0.0, 0.5, 0.3737], ["Ga", 0.1667, 0.8333, 0.3737], ["Ga", 0.0, 0.0, 0.3737], ["Ga", 0.1667, 0.3333, 0.3737], ["Ga", 0.3333, 0.6667, 0.3737], ["Ga", 0.3333, 0.1667, 0.3737], ["Ga", 0.5, 0.5, 0.3737], ["Ga", 0.6667, 0.8333, 0.3737], ["Ga", 0.5, 0.0, 0.3737], ["Ga", 0.6667, 0.3333, 0.3737], ["Ga", 0.8333, 0.6667, 0.3737], ["Ga", 0.8333, 0.1667, 0.3737], ["N", 0.1667, 0.6667, 0.3601], ["N", 0.3333, 1.0, 0.3601], ["N", 0.1667, 0.1667, 0.3601], ["N", 0.3333, 0.5, 0.3601], ["N", 0.5, 0.8333, 0.3601], ["N", 0.5, 0.3333, 0.3601], ["N", 0.6667, 0.6667, 0.3601], ["N", 0.8333, 1.0, 0.3601], ["N", 0.6667, 0.1667, 0.3601], ["N", 0.8333, 0.5, 0.3601], ["N", 0.0, 0.8333, 0.3601], ["N", 1.0, 0.3333, 0.3601], ["H", 0.3333, 1.0, 0.3385], ["H", 0.1667, 0.1667, 0.3385], ["H", 0.3333, 0.5, 0.3385], ["H", 0.5, 0.8333, 0.3385], ["H", 0.6667, 0.6667, 0.3385], ["H", 0.6667, 0.1667, 0.3385], ["H", 0.8333, 0.5, 0.3385], ["H", 0.0, 0.8333, 0.3385], ["H", 1.0, 0.3333, 0.3385], ["Ga", 0.0016, 0.5035, 0.0032], ["Ga", 0.1728, 0.8354, 0.0008], ["Ga", 0.0016, 0.9945, 0.9981], ["Ga", 0.1653, 0.3314, 0.9975], ["Ga", 0.3323, 0.6641, 0.0], ["Ga", 0.337, 0.1705, 0.9977], ["Ga", 0.4972, 0.4996, 0.9989], ["Ga", 0.6703, 0.8435, 0.0], ["Ga", 0.4998, 1.0, 0.0079], ["Ga", 0.6697, 0.3355, 0.0015], ["Ga", 0.822, 0.6643, 0.9984], ["Ga", 0.838, 0.167, 0.0015], ["N", 0.1697, 0.6685, 0.0141], ["N", 0.3347, 0.0047, 0.014], ["N", 0.1682, 0.1653, 0.012], ["N", 0.3303, 0.498, 0.0129], ["N", 0.4971, 0.8318, 0.0143], ["N", 0.5026, 0.335, 0.013], ["N", 0.6612, 0.6705, 0.0133], ["N", 0.8401, 0.0028, 0.0137], ["N", 0.6682, 0.1666, 0.0142], ["N", 0.8325, 0.5034, 0.0141], ["N", 0.9994, 0.8263, 0.0125], ["N", 0.0025, 0.3353, 0.0142], ["Ga", 0.1676, 0.6672, 0.0555], ["Ga", 0.3316, 0.0012, 0.0559], ["Ga", 0.1666, 0.1666, 0.0538], ["Ga", 0.3326, 0.4989, 0.0544], ["Ga", 0.4997, 0.831, 0.056], ["Ga", 0.4998, 0.3336, 0.0546], ["Ga", 0.6659, 0.6667, 0.0546], ["Ga", 0.835, 0.0001, 0.055], ["Ga", 0.6687, 0.1685, 0.0562], ["Ga", 0.8333, 0.5016, 0.0553], ["Ga", 0.9991, 0.8321, 0.0543], ["Ga", 0.0017, 0.3336, 0.0552], ["N", 0.0, 0.5, 0.0685], ["N", 0.1667, 0.8333, 0.0685], ["N", 0.0, 0.0, 0.0685], ["N", 0.1667, 0.3333, 0.0685], ["N", 0.3333, 0.6667, 0.0685], ["N", 0.3333, 0.1667, 0.0685], ["N", 0.5, 0.5, 0.0685], ["N", 0.6667, 0.8333, 0.0685], ["N", 0.5, 0.0, 0.0685], ["N", 0.6667, 0.3333, 0.0685], ["N", 0.8333, 0.6667, 0.0685], ["N", 0.8333, 0.1667, 0.0685], ["Ga", 0.0, 0.5, 0.1098], ["Ga", 0.1667, 0.8333, 0.1098], ["Ga", 0.0, 0.0, 0.1098], ["Ga", 0.1667, 0.3333, 0.1098], ["Ga", 0.3333, 0.6667, 0.1098], ["Ga", 0.3333, 0.1667, 0.1098], ["Ga", 0.5, 0.5, 0.1098], ["Ga", 0.6667, 0.8333, 0.1098], ["Ga", 0.5, 0.0, 0.1098], ["Ga", 0.6667, 0.3333, 0.1098], ["Ga", 0.8333, 0.6667, 0.1098], ["Ga", 0.8333, 0.1667, 0.1098], ["N", 0.1667, 0.6667, 0.1234], ["N", 0.3333, 1.0, 0.1234], ["N", 0.1667, 0.1667, 0.1234], ["N", 0.3333, 0.5, 0.1234], ["N", 0.5, 0.8333, 0.1234], ["N", 0.5, 0.3333, 0.1234], ["N", 0.6667, 0.6667, 0.1234], ["N", 0.8333, 1.0, 0.1234], ["N", 0.6667, 0.1667, 0.1234], ["N", 0.8333, 0.5, 0.1234], ["N", 0.0, 0.8333, 0.1234], ["N", 1.0, 0.3333, 0.1234], ["Ga", 0.1667, 0.6667, 0.1648], ["Ga", 0.3333, 1.0, 0.1648], ["Ga", 0.1667, 0.1667, 0.1648], ["Ga", 0.3333, 0.5, 0.1648], ["Ga", 0.5, 0.8333, 0.1648], ["Ga", 0.5, 0.3333, 0.1648], ["Ga", 0.6667, 0.6667, 0.1648], ["Ga", 0.8333, 1.0, 0.1648], ["Ga", 0.6667, 0.1667, 0.1648], ["Ga", 0.8333, 0.5, 0.1648], ["Ga", 0.0, 0.8333, 0.1648], ["Ga", 1.0, 0.3333, 0.1648], ["N", 0.0, 0.5, 0.1783], ["N", 0.1667, 0.8333, 0.1783], ["N", 0.0, 0.0, 0.1783], ["N", 0.1667, 0.3333, 0.1783], ["N", 0.3333, 0.6667, 0.1783], ["N", 0.3333, 0.1667, 0.1783], ["N", 0.5, 0.5, 0.1783], ["N", 0.6667, 0.8333, 0.1783], ["N", 0.5, 0.0, 0.1783], ["N", 0.6667, 0.3333, 0.1783], ["N", 0.8333, 0.6667, 0.1783], ["N", 0.8333, 0.1667, 0.1783], ["Ga", 0.0, 0.5, 0.2197], ["Ga", 0.1667, 0.8333, 0.2197], ["Ga", 0.0, 0.0, 0.2197], ["Ga", 0.1667, 0.3333, 0.2197], ["Ga", 0.3333, 0.6667, 0.2197], ["Ga", 0.3333, 0.1667, 0.2197], ["Ga", 0.5, 0.5, 0.2197], ["Ga", 0.6667, 0.8333, 0.2197], ["Ga", 0.5, 0.0, 0.2197], ["Ga", 0.6667, 0.3333, 0.2197], ["Ga", 0.8333, 0.6667, 0.2197], ["Ga", 0.8333, 0.1667, 0.2197], ["N", 0.1667, 0.6667, 0.2332], ["N", 0.3333, 1.0, 0.2332], ["N", 0.1667, 0.1667, 0.2332], ["N", 0.3333, 0.5, 0.2332], ["N", 0.5, 0.8333, 0.2332], ["N", 0.5, 0.3333, 0.2332], ["N", 0.6667, 0.6667, 0.2332], ["N", 0.8333, 1.0, 0.2332], ["N", 0.6667, 0.1667, 0.2332], ["N", 0.8333, 0.5, 0.2332], ["N", 0.0, 0.8333, 0.2332], ["N", 1.0, 0.3333, 0.2332], ["H", 0.3333, 1.0, 0.2548], ["H", 0.1667, 0.1667, 0.2548], ["H", 0.3333, 0.5, 0.2548], ["H", 0.5, 0.8333, 0.2548], ["H", 0.6667, 0.6667, 0.2548], ["H", 0.6667, 0.1667, 0.2548], ["H", 0.8333, 0.5, 0.2548], ["H", 0.0, 0.8333, 0.2548], ["H", 1.0, 0.3333, 0.2548], ["La", 0.363, 0.765, 0.7392], ["Si", 0.1255, 0.4182, 0.7305], ["Si", 0.2142, 0.4922, 0.7889], ["O", 0.7404, 0.0786, 0.6888], ["La", 0.686, 0.0746, 0.9204], ["O", 0.1339, 0.0942, 0.6915], ["Si", 0.3656, 0.0365, 0.7479], ["La", 0.5323, 0.7122, 0.8062], ["La", 0.3895, 0.2225, 0.6866], ["O", 0.499, 0.4888, 0.6943], ["O", 0.9873, 0.4958, 0.9633], ["O", 0.0609, 0.8884, 0.7818], ["O", 0.9802, 0.4917, 0.6295], ["O", 0.1358, 0.5618, 0.7197], ["O", 0.5214, 0.5836, 0.8495], ["O", 0.9156, 0.817, 0.8441], ["Si", 0.8414, 0.354, 0.644], ["O", 0.608, 0.2276, 0.9012], ["O", 0.7706, 0.8246, 0.7864], ["O", 0.4854, 0.4917, 0.9604], ["O", 0.3623, 0.2575, 0.8934], ["O", 0.8193, 0.6914, 0.6332], ["O", 0.4402, 0.4678, 0.6314], ["O", 0.3708, 0.5607, 0.9022], ["Si", 0.7406, 0.8084, 0.7521], ["O", 0.6656, 0.4396, 0.8542], ["La", 0.8845, 0.6794, 0.8052], ["O", 0.7424, 0.1246, 0.8696], ["Si", 0.5673, 0.4773, 0.8361], ["O", 0.62, 0.2867, 0.7709], ["O", 0.6247, 0.5408, 0.8044], ["O", 0.8102, 0.2162, 0.772], ["O", 0.7818, 0.653, 0.9599], ["Si", 0.3409, 0.9774, 0.6431], ["La", 0.4308, 0.3253, 0.7776], ["O", 0.3596, 0.9325, 0.8716], ["La", 0.1132, 0.8221, 0.8679], ["O", 0.3284, 0.6734, 0.9601], ["Si", 0.8215, 0.833, 0.6439], ["O", 0.4559, 0.9011, 0.929], ["O", 0.7051, 0.3382, 0.9618], ["La", 0.9858, 0.7476, 0.9359], ["O", 0.4772, 0.9737, 0.6293], ["La", 0.7282, 0.2202, 0.7238], ["O", 0.2916, 0.4542, 0.727], ["O", 0.9162, 0.6192, 0.8956], ["O", 0.1141, 0.4354, 0.8168], ["La", 0.8975, 0.9796, 0.8712], ["O", 0.359, 0.176, 0.959], ["O", 0.2787, 0.6552, 0.781], ["La", 0.2785, 0.3798, 0.8663], ["La", 0.0337, 0.8976, 0.7215], ["La", 0.9466, 0.1098, 0.7809], ["O", 0.6868, 0.8756, 0.8989], ["La", 0.5276, 0.3408, 0.9308], ["O", 0.4239, 0.3246, 0.8306], ["La", 0.1501, 0.4688, 0.924], ["O", 0.3609, 0.169, 0.7344], ["O", 0.6991, 0.3472, 0.6326], ["O", 0.8816, 0.3435, 0.9194], ["O", 0.153, 0.3228, 0.9588], ["O", 0.6745, 0.1846, 0.8202], ["La", 0.4592, 0.1592, 0.8608], ["O", 0.2005, 0.7105, 0.9162], ["La", 0.9804, 0.1525, 0.6745], ["La", 0.5772, 0.899, 0.6685], ["O", 0.1986, 0.8367, 0.6321], ["O", 0.3503, 0.4764, 0.792], ["Si", 0.3066, 0.7914, 0.9424], ["O", 0.1827, 0.1582, 0.7891], ["Si", 0.8533, 0.3501, 0.9526], ["O", 0.8584, 0.0854, 0.8257], ["O", 0.0038, 0.2803, 0.7162], ["O", 0.342, 0.0499, 0.7821], ["Si", 0.3817, 0.5294, 0.6985], ["O", 0.9846, 0.7095, 0.6917], ["O", 0.3676, 0.9796, 0.6764], ["O", 0.2361, 0.8894, 0.7362], ["O", 0.0828, 0.2224, 0.8932], ["O", 0.6628, 0.8853, 0.9629], ["O", 0.1078, 0.3868, 0.7646], ["O", 0.0062, 0.9631, 0.9604], ["O", 0.8431, 0.2118, 0.6329], ["Si", 0.7146, 0.0766, 0.8369], ["O", 0.5004, 0.0212, 0.7396], ["Si", 0.1409, 0.5544, 0.8412], ["O", 0.0923, 0.4673, 0.8706], ["La", 0.8427, 0.4151, 0.874], ["O", 0.8443, 0.4464, 0.8014], ["O", 0.8586, 0.9636, 0.7399], ["La", 0.1063, 0.6274, 0.672], ["O", 0.8806, 0.3978, 0.6767], ["O", 0.2202, 0.8447, 0.9621], ["O", 0.3414, 0.1206, 0.633], ["O", 0.0415, 0.9316, 0.9012], ["O", 0.8044, 0.8439, 0.6772], ["La", 0.589, 0.7002, 0.9366], ["La", 0.1561, 0.1379, 0.931], ["O", 0.4235, 0.6917, 0.6951], ["Si", 0.7408, 0.2905, 0.7913], ["O", 0.7817, 0.7008, 0.7364], ["La", 0.4466, 0.7887, 0.8779], ["O", 0.8381, 0.2021, 0.9632], ["O", 0.0513, 0.6313, 0.8365], ["O", 0.3072, 0.6164, 0.6313], ["O", 0.5756, 0.7648, 0.7508], ["O", 0.5897, 0.9146, 0.8343], ["O", 0.2142, 0.0088, 0.8313], ["O", 0.1586, 0.3281, 0.6289], ["O", 0.6217, 0.3285, 0.7014], ["La", 0.7414, 0.5657, 0.6925], ["O", 0.6819, 0.8351, 0.6303], ["Si", 0.298, 0.4677, 0.6399], ["Si", 0.1911, 0.0174, 0.798], ["O", 0.9581, 0.9769, 0.6322], ["O", 0.262, 0.4451, 0.6738], ["O", 0.3093, 0.6504, 0.841]]}, "structure_after_r2scan": {"lattice_angstrom": [[9.567, 5.524, 0.0], [-9.567, 5.524, 0.0], [0.0, 0.0, 47.287]], "sites_fractional": [["Ga", 0.9991, 0.5002, 0.5911], ["Ga", 0.1671, 0.8322, 0.5935], ["Ga", 0.9975, 0.9985, 0.5936], ["Ga", 0.1606, 0.3277, 0.5904], ["Ga", 0.329, 0.6617, 0.5926], ["Ga", 0.3339, 0.1621, 0.5948], ["Ga", 0.4938, 0.4962, 0.5935], ["Ga", 0.6655, 0.8322, 0.5916], ["Ga", 0.4994, 0.9978, 0.5907], ["Ga", 0.6674, 0.3335, 0.5948], ["Ga", 0.8302, 0.6656, 0.5948], ["Ga", 0.8333, 0.17, 0.5943], ["N", 0.1661, 0.6669, 0.5794], ["N", 0.3317, 0.9979, 0.5788], ["N", 0.1669, 0.1615, 0.5804], ["N", 0.3295, 0.4965, 0.5782], ["N", 0.4971, 0.8283, 0.5795], ["N", 0.4993, 0.3307, 0.5813], ["N", 0.6626, 0.6624, 0.58], ["N", 0.8327, 0.0033, 0.5797], ["N", 0.6663, 0.1669, 0.5799], ["N", 0.8306, 0.5018, 0.5797], ["N", 0.9991, 0.8314, 0.5807], ["N", 0.9966, 0.3319, 0.5784], ["Ga", 0.1669, 0.6672, 0.5382], ["Ga", 0.3326, 0.9999, 0.5381], ["Ga", 0.1671, 0.1653, 0.5387], ["Ga", 0.3334, 0.5, 0.5378], ["Ga", 0.4995, 0.8323, 0.5381], ["Ga", 0.5001, 0.3328, 0.5393], ["Ga", 0.6662, 0.6655, 0.5387], ["Ga", 0.8337, 0.0015, 0.5385], ["Ga", 0.6675, 0.1675, 0.5386], ["Ga", 0.8323, 0.5006, 0.5386], ["Ga", 0.9998, 0.8327, 0.539], ["Ga", 0.9991, 0.3328, 0.5378], ["N", 0.0, 0.5, 0.5249], ["N", 0.1667, 0.8333, 0.5249], ["N", 0.0, 0.0, 0.5249], ["N", 0.1667, 0.3333, 0.5249], ["N", 0.3333, 0.6667, 0.5249], ["N", 0.3333, 0.1667, 0.5249], ["N", 0.5, 0.5, 0.5249], ["N", 0.6667, 0.8333, 0.5249], ["N", 0.5, 0.0, 0.5249], ["N", 0.6667, 0.3333, 0.5249], ["N", 0.8333, 0.6667, 0.5249], ["N", 0.8333, 0.1667, 0.5249], ["Ga", 0.0, 0.5, 0.4835], ["Ga", 0.1667, 0.8333, 0.4835], ["Ga", 0.0, 0.0, 0.4835], ["Ga", 0.1667, 0.3333, 0.4835], ["Ga", 0.3333, 0.6667, 0.4835], ["Ga", 0.3333, 0.1667, 0.4835], ["Ga", 0.5, 0.5, 0.4835], ["Ga", 0.6667, 0.8333, 0.4835], ["Ga", 0.5, 0.0, 0.4835], ["Ga", 0.6667, 0.3333, 0.4835], ["Ga", 0.8333, 0.6667, 0.4835], ["Ga", 0.8333, 0.1667, 0.4835], ["N", 0.1667, 0.6667, 0.47], ["N", 0.3333, 1.0, 0.47], ["N", 0.1667, 0.1667, 0.47], ["N", 0.3333, 0.5, 0.47], ["N", 0.5, 0.8333, 0.47], ["N", 0.5, 0.3333, 0.47], ["N", 0.6667, 0.6667, 0.47], ["N", 0.8333, 1.0, 0.47], ["N", 0.6667, 0.1667, 0.47], ["N", 0.8333, 0.5, 0.47], ["N", 0.0, 0.8333, 0.47], ["N", 1.0, 0.3333, 0.47], ["Ga", 0.1667, 0.6667, 0.4286], ["Ga", 0.3333, 1.0, 0.4286], ["Ga", 0.1667, 0.1667, 0.4286], ["Ga", 0.3333, 0.5, 0.4286], ["Ga", 0.5, 0.8333, 0.4286], ["Ga", 0.5, 0.3333, 0.4286], ["Ga", 0.6667, 0.6667, 0.4286], ["Ga", 0.8333, 1.0, 0.4286], ["Ga", 0.6667, 0.1667, 0.4286], ["Ga", 0.8333, 0.5, 0.4286], ["Ga", 0.0, 0.8333, 0.4286], ["Ga", 1.0, 0.3333, 0.4286], ["N", 0.0, 0.5, 0.415], ["N", 0.1667, 0.8333, 0.415], ["N", 0.0, 0.0, 0.415], ["N", 0.1667, 0.3333, 0.415], ["N", 0.3333, 0.6667, 0.415], ["N", 0.3333, 0.1667, 0.415], ["N", 0.5, 0.5, 0.415], ["N", 0.6667, 0.8333, 0.415], ["N", 0.5, 0.0, 0.415], ["N", 0.6667, 0.3333, 0.415], ["N", 0.8333, 0.6667, 0.415], ["N", 0.8333, 0.1667, 0.415], ["Ga", 0.0, 0.5, 0.3737], ["Ga", 0.1667, 0.8333, 0.3737], ["Ga", 0.0, 0.0, 0.3737], ["Ga", 0.1667, 0.3333, 0.3737], ["Ga", 0.3333, 0.6667, 0.3737], ["Ga", 0.3333, 0.1667, 0.3737], ["Ga", 0.5, 0.5, 0.3737], ["Ga", 0.6667, 0.8333, 0.3737], ["Ga", 0.5, 0.0, 0.3737], ["Ga", 0.6667, 0.3333, 0.3737], ["Ga", 0.8333, 0.6667, 0.3737], ["Ga", 0.8333, 0.1667, 0.3737], ["N", 0.1667, 0.6667, 0.3601], ["N", 0.3333, 1.0, 0.3601], ["N", 0.1667, 0.1667, 0.3601], ["N", 0.3333, 0.5, 0.3601], ["N", 0.5, 0.8333, 0.3601], ["N", 0.5, 0.3333, 0.3601], ["N", 0.6667, 0.6667, 0.3601], ["N", 0.8333, 1.0, 0.3601], ["N", 0.6667, 0.1667, 0.3601], ["N", 0.8333, 0.5, 0.3601], ["N", 0.0, 0.8333, 0.3601], ["N", 1.0, 0.3333, 0.3601], ["H", 0.3333, 1.0, 0.3385], ["H", 0.1667, 0.1667, 0.3385], ["H", 0.3333, 0.5, 0.3385], ["H", 0.5, 0.8333, 0.3385], ["H", 0.6667, 0.6667, 0.3385], ["H", 0.6667, 0.1667, 0.3385], ["H", 0.8333, 0.5, 0.3385], ["H", 0.0, 0.8333, 0.3385], ["H", 1.0, 0.3333, 0.3385], ["Ga", 0.0024, 0.5042, 0.0028], ["Ga", 0.1739, 0.8364, 0.0008], ["Ga", 0.0041, 0.9965, 0.9979], ["Ga", 0.1668, 0.3325, 0.9973], ["Ga", 0.3328, 0.6643, 0.0002], ["Ga", 0.3383, 0.1724, 0.9973], ["Ga", 0.4994, 0.501, 0.9991], ["Ga", 0.6723, 0.844, 0.0006], ["Ga", 0.5009, 0.0007, 0.0068], ["Ga", 0.6701, 0.3374, 0.0011], ["Ga", 0.8251, 0.6663, 0.9982], ["Ga", 0.8389, 0.169, 0.0007], ["N", 0.1701, 0.6689, 0.0143], ["N", 0.3362, 0.0059, 0.0139], ["N", 0.17, 0.1672, 0.0123], ["N", 0.3318, 0.4988, 0.0131], ["N", 0.4981, 0.8328, 0.0144], ["N", 0.5038, 0.3361, 0.0133], ["N", 0.6643, 0.6717, 0.0136], ["N", 0.8424, 0.0059, 0.0137], ["N", 0.6689, 0.1679, 0.0139], ["N", 0.8337, 0.5043, 0.0142], ["N", 0.0013, 0.8279, 0.0128], ["N", 0.0034, 0.3364, 0.0141], ["Ga", 0.1674, 0.6671, 0.0552], ["Ga", 0.3321, 0.0015, 0.0554], ["Ga", 0.1669, 0.1669, 0.0535], ["Ga", 0.3326, 0.4988, 0.0542], ["Ga", 0.4997, 0.8314, 0.0557], ["Ga", 0.4998, 0.3336, 0.0544], ["Ga", 0.6663, 0.6667, 0.0544], ["Ga", 0.8356, 0.0009, 0.0547], ["Ga", 0.6686, 0.1684, 0.0557], ["Ga", 0.8334, 0.5017, 0.055], ["Ga", 0.9992, 0.8322, 0.0541], ["Ga", 0.0017, 0.3337, 0.0548], ["N", 0.0, 0.5, 0.0685], ["N", 0.1667, 0.8333, 0.0685], ["N", 0.0, 0.0, 0.0685], ["N", 0.1667, 0.3333, 0.0685], ["N", 0.3333, 0.6667, 0.0685], ["N", 0.3333, 0.1667, 0.0685], ["N", 0.5, 0.5, 0.0685], ["N", 0.6667, 0.8333, 0.0685], ["N", 0.5, 0.0, 0.0685], ["N", 0.6667, 0.3333, 0.0685], ["N", 0.8333, 0.6667, 0.0685], ["N", 0.8333, 0.1667, 0.0685], ["Ga", 0.0, 0.5, 0.1098], ["Ga", 0.1667, 0.8333, 0.1098], ["Ga", 0.0, 0.0, 0.1098], ["Ga", 0.1667, 0.3333, 0.1098], ["Ga", 0.3333, 0.6667, 0.1098], ["Ga", 0.3333, 0.1667, 0.1098], ["Ga", 0.5, 0.5, 0.1098], ["Ga", 0.6667, 0.8333, 0.1098], ["Ga", 0.5, 0.0, 0.1098], ["Ga", 0.6667, 0.3333, 0.1098], ["Ga", 0.8333, 0.6667, 0.1098], ["Ga", 0.8333, 0.1667, 0.1098], ["N", 0.1667, 0.6667, 0.1234], ["N", 0.3333, 1.0, 0.1234], ["N", 0.1667, 0.1667, 0.1234], ["N", 0.3333, 0.5, 0.1234], ["N", 0.5, 0.8333, 0.1234], ["N", 0.5, 0.3333, 0.1234], ["N", 0.6667, 0.6667, 0.1234], ["N", 0.8333, 1.0, 0.1234], ["N", 0.6667, 0.1667, 0.1234], ["N", 0.8333, 0.5, 0.1234], ["N", 0.0, 0.8333, 0.1234], ["N", 1.0, 0.3333, 0.1234], ["Ga", 0.1667, 0.6667, 0.1648], ["Ga", 0.3333, 1.0, 0.1648], ["Ga", 0.1667, 0.1667, 0.1648], ["Ga", 0.3333, 0.5, 0.1648], ["Ga", 0.5, 0.8333, 0.1648], ["Ga", 0.5, 0.3333, 0.1648], ["Ga", 0.6667, 0.6667, 0.1648], ["Ga", 0.8333, 1.0, 0.1648], ["Ga", 0.6667, 0.1667, 0.1648], ["Ga", 0.8333, 0.5, 0.1648], ["Ga", 0.0, 0.8333, 0.1648], ["Ga", 1.0, 0.3333, 0.1648], ["N", 0.0, 0.5, 0.1783], ["N", 0.1667, 0.8333, 0.1783], ["N", 0.0, 0.0, 0.1783], ["N", 0.1667, 0.3333, 0.1783], ["N", 0.3333, 0.6667, 0.1783], ["N", 0.3333, 0.1667, 0.1783], ["N", 0.5, 0.5, 0.1783], ["N", 0.6667, 0.8333, 0.1783], ["N", 0.5, 0.0, 0.1783], ["N", 0.6667, 0.3333, 0.1783], ["N", 0.8333, 0.6667, 0.1783], ["N", 0.8333, 0.1667, 0.1783], ["Ga", 0.0, 0.5, 0.2197], ["Ga", 0.1667, 0.8333, 0.2197], ["Ga", 0.0, 0.0, 0.2197], ["Ga", 0.1667, 0.3333, 0.2197], ["Ga", 0.3333, 0.6667, 0.2197], ["Ga", 0.3333, 0.1667, 0.2197], ["Ga", 0.5, 0.5, 0.2197], ["Ga", 0.6667, 0.8333, 0.2197], ["Ga", 0.5, 0.0, 0.2197], ["Ga", 0.6667, 0.3333, 0.2197], ["Ga", 0.8333, 0.6667, 0.2197], ["Ga", 0.8333, 0.1667, 0.2197], ["N", 0.1667, 0.6667, 0.2332], ["N", 0.3333, 1.0, 0.2332], ["N", 0.1667, 0.1667, 0.2332], ["N", 0.3333, 0.5, 0.2332], ["N", 0.5, 0.8333, 0.2332], ["N", 0.5, 0.3333, 0.2332], ["N", 0.6667, 0.6667, 0.2332], ["N", 0.8333, 1.0, 0.2332], ["N", 0.6667, 0.1667, 0.2332], ["N", 0.8333, 0.5, 0.2332], ["N", 0.0, 0.8333, 0.2332], ["N", 1.0, 0.3333, 0.2332], ["H", 0.3333, 1.0, 0.2548], ["H", 0.1667, 0.1667, 0.2548], ["H", 0.3333, 0.5, 0.2548], ["H", 0.5, 0.8333, 0.2548], ["H", 0.6667, 0.6667, 0.2548], ["H", 0.6667, 0.1667, 0.2548], ["H", 0.8333, 0.5, 0.2548], ["H", 0.0, 0.8333, 0.2548], ["H", 1.0, 0.3333, 0.2548], ["La", 0.3808, 0.7787, 0.7394], ["Si", 0.1403, 0.4296, 0.7305], ["Si", 0.2325, 0.5035, 0.7883], ["O", 0.7463, 0.086, 0.691], ["La", 0.6897, 0.0806, 0.9193], ["O", 0.1467, 0.1046, 0.6928], ["Si", 0.3794, 0.0492, 0.7493], ["La", 0.5489, 0.7215, 0.8068], ["La", 0.401, 0.2335, 0.6875], ["O", 0.5094, 0.5025, 0.6929], ["O", 0.9873, 0.4993, 0.9632], ["O", 0.0745, 0.9058, 0.7822], ["O", 0.9821, 0.4917, 0.6297], ["O", 0.1462, 0.5717, 0.7201], ["O", 0.5229, 0.5887, 0.851], ["O", 0.9205, 0.8145, 0.8435], ["Si", 0.8451, 0.3541, 0.6445], ["O", 0.5899, 0.2082, 0.904], ["O", 0.7834, 0.8328, 0.7865], ["O", 0.4941, 0.4973, 0.9609], ["O", 0.3572, 0.2521, 0.8927], ["O", 0.8222, 0.6962, 0.6337], ["O", 0.4435, 0.474, 0.6315], ["O", 0.3715, 0.5551, 0.903], ["Si", 0.7568, 0.8221, 0.7521], ["O", 0.6581, 0.4439, 0.8619], ["La", 0.8983, 0.6904, 0.8049], ["O", 0.7484, 0.1441, 0.8687], ["Si", 0.5761, 0.4852, 0.8393], ["O", 0.6465, 0.3127, 0.7725], ["O", 0.6451, 0.5529, 0.8084], ["O", 0.8315, 0.2385, 0.7738], ["O", 0.7917, 0.6596, 0.9598], ["Si", 0.3445, 0.9828, 0.6436], ["La", 0.4491, 0.3381, 0.7792], ["O", 0.3715, 0.9329, 0.8719], ["La", 0.1274, 0.8284, 0.8677], ["O", 0.3269, 0.6705, 0.9608], ["Si", 0.826, 0.8394, 0.6441], ["O", 0.4637, 0.9013, 0.9313], ["O", 0.7051, 0.3457, 0.9618], ["La", 0.9927, 0.7499, 0.9348], ["O", 0.4809, 0.9803, 0.6294], ["La", 0.7418, 0.2361, 0.7256], ["O", 0.3073, 0.4693, 0.7267], ["O", 0.9366, 0.6282, 0.8939], ["O", 0.1328, 0.4465, 0.8162], ["La", 0.8965, 0.9736, 0.8701], ["O", 0.3626, 0.1819, 0.9591], ["O", 0.293, 0.6654, 0.7802], ["La", 0.2787, 0.3768, 0.8653], ["La", 0.0506, 0.9066, 0.7225], ["La", 0.9649, 0.1261, 0.7811], ["O", 0.6951, 0.8805, 0.8992], ["La", 0.528, 0.3429, 0.9286], ["O", 0.4376, 0.3325, 0.8312], ["La", 0.1495, 0.469, 0.9231], ["O", 0.3731, 0.1802, 0.7355], ["O", 0.7016, 0.3463, 0.6333], ["O", 0.8766, 0.3512, 0.9184], ["O", 0.1538, 0.3235, 0.959], ["O", 0.6606, 0.1618, 0.8179], ["La", 0.4669, 0.1589, 0.8607], ["O", 0.2082, 0.7143, 0.9164], ["La", 0.9849, 0.1533, 0.6764], ["La", 0.5865, 0.9141, 0.6687], ["O", 0.2024, 0.8416, 0.6326], ["O", 0.3692, 0.4895, 0.7918], ["Si", 0.3111, 0.7916, 0.9429], ["O", 0.1977, 0.1748, 0.7913], ["Si", 0.8516, 0.3563, 0.9516], ["O", 0.8739, 0.1017, 0.826], ["O", 0.018, 0.29, 0.7167], ["O", 0.3566, 0.0652, 0.7836], ["Si", 0.3915, 0.542, 0.6975], ["O", 0.9959, 0.7156, 0.6924], ["O", 0.3741, 0.9859, 0.6768], ["O", 0.2517, 0.9011, 0.7379], ["O", 0.0848, 0.2318, 0.8938], ["O", 0.6687, 0.8853, 0.9638], ["O", 0.1241, 0.397, 0.7645], ["O", 0.0147, 0.9665, 0.9608], ["O", 0.844, 0.21, 0.6335], ["Si", 0.7245, 0.0809, 0.837], ["O", 0.5168, 0.0375, 0.7419], ["Si", 0.1599, 0.5701, 0.8394], ["O", 0.1114, 0.4875, 0.8694], ["La", 0.8574, 0.4275, 0.8697], ["O", 0.8375, 0.4303, 0.8136], ["O", 0.8779, 0.9766, 0.7403], ["La", 0.1122, 0.628, 0.6724], ["O", 0.8876, 0.3975, 0.6771], ["O", 0.2229, 0.8441, 0.9626], ["O", 0.344, 0.1254, 0.6334], ["O", 0.043, 0.9333, 0.9006], ["O", 0.8124, 0.854, 0.6774], ["La", 0.5955, 0.7036, 0.9369], ["La", 0.1588, 0.1403, 0.93], ["O", 0.4304, 0.7034, 0.694], ["Si", 0.7494, 0.2938, 0.7945], ["O", 0.7964, 0.7118, 0.7368], ["La", 0.4521, 0.7824, 0.8786], ["O", 0.8373, 0.2086, 0.9627], ["O", 0.0707, 0.6473, 0.834], ["O", 0.3069, 0.6193, 0.6313], ["O", 0.5931, 0.7808, 0.7501], ["O", 0.617, 0.9131, 0.8379], ["O", 0.2232, 0.019, 0.8323], ["O", 0.1617, 0.3315, 0.6293], ["O", 0.6325, 0.3427, 0.7032], ["La", 0.7512, 0.5791, 0.6931], ["O", 0.686, 0.8408, 0.6306], ["Si", 0.3005, 0.4721, 0.64], ["Si", 0.2043, 0.0325, 0.7989], ["O", 0.9637, 0.9815, 0.6322], ["O", 0.2672, 0.4535, 0.6739], ["O", 0.3274, 0.6684, 0.8388]]}, "definitions": "The barrier for holes is the channel's valence edge less the insulator's, and that for electrons is the insulator's conduction edge less the channel's. By our own rule, the glass's valence edge passes over one filled level for every 20 anions, which in oxides usually puts it 0.2 to 0.7 eV under the highest, and with nitrogen can put it further. Its conduction edge passes over up to as many empty levels that are spread over fewer than ten atoms.", "run_times": ["r²SCAN and HSE06 on the channel's crystal (4 atoms): 11 s on 16 vCPUs (Intel Xeon).", "melt, quench and vibrations of the glass with PET-MAD, 6 runs (100 atoms): 1,531 to 2,599 s each on 4 vCPUs (AMD EPYC).", "r²SCAN relaxation of the glass in the DFT code, 6 runs (100 atoms): 172 to 604 s each on 16 vCPUs (AMD EPYC, Intel Xeon).", "levels of the glass in the DFT code, once with HSE06 and twice with dielectric-dependent PBE0, 6 runs (100 atoms): 292 to 605 s each on 16 vCPUs (AMD EPYC, Intel Xeon).", "melt and quench of the insulator on the channel with PET-MAD, 10 runs (285 atoms): 724 to 1,860 s each on 16 vCPUs (AMD EPYC, Intel Xeon).", "r²SCAN relaxation of the stack in the DFT code, 10 runs (375 atoms): 488 to 1,026 s each on 16 vCPUs (AMD EPYC, Intel Xeon)."]}